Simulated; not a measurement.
{"formula": "Mg2Fe3O8", "space_group": "C2/m", "property": "orbital make-up of the electronic states", "method": {"name": "r²SCAN+U (U = 2.5 eV on Fe), with Löwdin's projections of the states", "program": "our DFT code", "known_error": "In our tests on eleven compounds of Cr to Ni, VASP's U, which acts on other orbitals than our DFT code's, gave the d states 1 to 9 points more of the valence edge, in one made the lowest empty state another band's, and moved the d states' centre up by up to 0.4 eV and the anion's p down by up to 0.6 in the five where those were compared, while another choice of orbitals often changes a share by 10 to 60% of itself."}, "notes": ["Our DFT code projects the states on free atoms' orbitals, made orthogonal by Löwdin's method, and our own script averages over energy, so counts and shares are approximate.", "A shell's centre is the mean energy of the middle 80% of its filled states, over all its element's atoms, and its marks are the means around their 10% and 90% points. Its count includes its share of the bonds, so a formally empty shell has one too.", "What a shell has below the lowest energy that is counted, as in the 2s bands of N, O and F, is left out, so its count can be short.", "Energies are from the Fermi level, and states are counted down to −12 eV. A shell may have gaps between its marks, so its centre is a mean and needn't be a level. Weight in a distant band can pull a mark far out, and the centre too.", "The U lowers the filled states of the shell that it acts on and raises the empty ones, so these figures depend on its size.", "Densities of states are of both spins, and are converged to about 5%, except beside narrow peaks and in dips. Those at the Fermi level are averaged over about 0.1 eV, so beside a steep edge they take in its tail.", "The rest of the states lies in shells that aren't named, such as most elements' outer s, or in no orbital, as between the atoms. Most metals' empty p shells aren't projected on, so their neighbours' counts and shares take in part of that weight.", "The remaining notes are on the crystal's structure and ground state.", "r²SCAN+U can choose the wrong magnetic order, or give one to a crystal that really has none."], "caution": "The crystal's structure or ground state is in some doubt; see the notes after the results.", "values": {"filled_shells": {"Fe 3d": {"electrons_per_atom": 5.6, "centre_eV": -6.11, "lower_mark_eV": -7.6, "upper_mark_eV": -2.5}, "O 2p": {"electrons_per_atom": 5.1, "centre_eV": -3.28, "lower_mark_eV": -6.1, "upper_mark_eV": -1.1}}, "states_at_the_fermi_level_per_eV_per_atom": 0.17, "mean_states_per_eV_per_atom_in_ranges_from_the_fermi_level": {"−1.5 to 0 eV": 0.4, "−0.3 to 0 eV": 0.14, "0 to 0.3 eV": 0.15, "0 to 1.5 eV": 0.22}, "shares_at_the_fermi_level_percent": {"O 2p": 71, "Fe 3d": 26, "the rest": 3}, "states_at_the_fermi_level_per_eV_per_atom_of_its_element": {"Fe 3d": 0.19, "O 2p": 0.19}}, "structure": {"cell": {"a": 10.253, "b": 5.78, "c": 4.937, "beta": 111.61}, "sites": [["Mg", "4i", 0.2767, 0, 0.8491], ["Fe", "2a", 0, 0, 0], ["Fe", "4h", 0, 0.262, 0.5], ["O", "4i", 0.11, 0, 0.4295], ["O", "4i", 0.3927, 0, 0.5755], ["O", "8j", 0.1146, 0.2342, 0.8853]], "relaxed_in": "r²SCAN+U (U = 2.5 eV on Fe)", "starting_structure": "a calculated one from the Alexandria database"}, "ground_state": {"method": "r²SCAN+U", "program": "our DFT code", "energy_above_hull_meV_per_atom": 155, "magnetic_order": "ferrimagnetic"}, "notes_on_the_results": {"notes": ["Within 1.5 eV of the Fermi level the density of states, per eV and atom and averaged over about 0.1 eV, is highest (0.82) at −1.40 eV. Within 1.5 eV of the Fermi level it is lowest (0.11) at −0.85 eV.", "The remaining notes are on the crystal's structure and ground state.", "Learned potentials relaxed some other structures of this formula and put them higher, and DFT didn't calculate them, so one may still be lower.", "The electrons with a U may settle in several states, and this is the lowest that a search found in this cell.", "The crystal comes out as a metal with its U, which suits insulators: a U favours moments, and an order of charges or orbitals that would open a gap can be missed."]}, "run_times": {"this_property": ["Our DFT code, r²SCAN+U single point with density of states (13 atoms, 8×8×8 k-mesh, 14×14×14 k-mesh for the density of states, spin-polarised): 2.2 min on 16 vCPUs (Intel Xeon)."]}}